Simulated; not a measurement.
{"formula": "CuHg2AlSe4", "space_group": "I-4", "property": "electric field gradients and quadrupole couplings", "method": {"name": "r²SCAN+rVV10", "program": "dft", "known_error": "These runs use's own PAW data, which differ from the ground state's."}, "notes": ["The gradients are for atoms at rest. Vzz is the tensor's principal value of largest size. A coupling is the size of eQVzz/h, for the isotope's tabulated quadrupole moment Q (Stone, IAEA, INDC(NDS)-0833, 2021). A site's number counts its element's sites in the structure's order.", "Spin–orbit coupling is left out, which can move the gradients at and beside Hg. In our tests it moved some heavy elements' by next to nothing, and Bi's in Bi₂Se₃ by over half.", "The remaining notes are on the crystal's structure and ground state.", "The ground state's two gaps alone don't show whether spin–orbit coupling has inverted the bands.", "r²SCAN+rVV10 puts Cu's and Ag's filled d levels too high, so such a compound's gap is typically 0.6 to 1.1 eV too narrow, and can close."], "structure": {"cell": {"a": 5.885, "c": 11.475}, "sites": [["Cu", "2a", 0, 0, 0], ["Hg", "2b", 0, 0, 0.5], ["Hg", "2c", 0, 0.5, 0.25], ["Al", "2d", 0, 0.5, 0.75], ["Se", "8g", 0.21, 0.2506, 0.8758]], "relaxed_in": "r²SCAN+rVV10", "starting_structure": "a calculated one from the Alexandria database"}, "values": {"sites": {"Cu": {"Vzz_1e21_V_per_m2": -0.55, "asymmetry": 0.0, "isotope": "63Cu", "quadrupole_coupling_size_MHz": 2.95, "highest_NQR_line_MHz": 1.47}, "Hg1": {"Vzz_1e21_V_per_m2": 2.59, "asymmetry": 0.0, "Vzz_axis": "along c", "isotope": "201Hg", "quadrupole_coupling_size_MHz": 24.2, "highest_NQR_line_MHz": 12.1}, "Hg2": {"Vzz_1e21_V_per_m2": 9.8, "asymmetry": 0.0, "Vzz_axis": "along c", "isotope": "201Hg", "quadrupole_coupling_size_MHz": 91.7, "highest_NQR_line_MHz": 45.8}, "Al": {"Vzz_1e21_V_per_m2": -0.26, "asymmetry": 0.0, "isotope": "27Al", "quadrupole_coupling_size_MHz": 0.939, "highest_NQR_line_MHz": 0.282}, "Se": {"Vzz_1e21_V_per_m2": -8.29, "asymmetry": 0.18}}}, "ground_state": {"method": "r²SCAN+rVV10", "program": "dft", "energy_above_hull_meV_per_atom": 7, "magnetic_order": "none"}, "notes_on_the_results": {"notes": ["We haven't compared a gradient at Hg1 and Hg2 with measurement, so the known error doesn't cover it."]}, "run_times": {"this_property": ["r²SCAN+rVV10 single point with electric field gradients (8 atoms, 200 k-points): 50 s on 4 vCPUs (Intel Xeon)."]}}